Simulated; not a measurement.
{"formula": "Y2SnAt2", "space_group": "R-3m", "property": "refractive index and optical absorption", "method": {"name": "r²SCAN+rVV10 by independent particles, moved to HSE06's gap, without excitons, local fields, phonons or spin–orbit coupling", "program": "dft", "known_error": "In our test on PbTe, whose gap spin–orbit coupling nearly closes, this method falsely made it a solar cell of 28% efficiency."}, "notes": ["Local fields would lower the index and the absorption most for light polarised perpendicular to its layers. In our tests on four layered semiconductors, that index less the one within the layers was 0.2 to 0.6 too high, so a large birefringence may be half the real one, and a small one many times too small or of the wrong sign. If p, d or f levels of At form a band edge, spin–orbit coupling mixes them, which can shrink the spread between polarisations.", "Coordinates of k are in the reciprocal axes of the conventional cell.", "The remaining notes are on the crystal's structure and ground state.", "Nearly all the compounds of At from which the hull is built are copies of like elements' compounds, so a missing competing phase is likelier than usual.", "Spin–orbit coupling, left out unless a result names it, is strong in At. In our r²SCAN tests it raised four astatides' formation energies by 0.2 eV per At atom, lowered KAtF₄'s by as much, and narrowed the astatides' gaps by up to 0.9 eV.", "With spin–orbit coupling a gap in r²SCAN+rVV10 is usually too narrow, so it needn't be nearer the real one than the gap without."], "caution": "Some of these results are doubtful; see the notes after them.", "structure": {"cell": {"a": 4.405, "c": 32.589}, "sites": [["Y", "6c", 0, 0, 0.3844], ["Sn", "3a", 0, 0, 0], ["At", "6c", 0, 0, 0.2196]], "relaxed_in": "r²SCAN+rVV10", "starting_structure": "a guess, made by putting other elements into another crystal's structure, with its cell estimated from like compounds, by learned potentials and a fit to DFT's volumes"}, "values": {"refractive_index_at_long_wavelengths": 3.5, "electronic_permittivity": 12.2, "refractive_index_at_589_nm": 2.38, "refractive_index_at_589_nm_by_polarisation": {"across c": 1.72, "along c": 3.42}, "birefringence_at_long_wavelengths": 0.783, "birefringence_at_589_nm": 1.702, "abbe_number": null, "onset_of_direct_absorption_at_1_per_μm_eV": 0.93, "onset_above_band_gap_eV": 0.58, "onset_of_direct_absorption_at_10_per_μm_eV": 0.96, "direct_absorption_at_589_nm_per_μm": 21, "efficiency_of_an_ideal_solar_cell_0.5_μm_thick_by_direct_absorption_percent": 5.2}, "ground_state": {"method": "r²SCAN+rVV10", "program": "dft", "energy_above_hull_meV_per_atom": 0, "magnetic_order": "none"}, "notes_on_the_results": {"notes": ["Spin–orbit coupling takes much of HSE06's gap, so this spectrum, which lacks it, may be far from the real one.", "Every transition is moved up by 0.21 eV, which makes the least direct gap 0.93 eV, as in HSE06. The band gap in HSE06 is 0.35 eV, and without phonons nothing is absorbed between the two.", "The transition across r²SCAN+rVV10's least direct gap, at the zone-boundary point k = (0.5, 0, 0.5), is allowed: its Kane energy 2|p|²/m is 1.50 eV, as a mean over polarisations (2.2 across c and 0.00 along c).", "Some polarisation reaches 1 per μm at 0.93 eV, and at 1.56 eV all of them do, a spread of 0.63 eV. By axis, it is first reached at 0.93 eV across c and 1.56 eV along c.", "Up to 8 eV, the mean ε₂, smoothed by 0.1 eV, has peaks of 13 at 1.1 eV, 9.4 at 1.7 eV, 7.7 at 4.0 eV and 9.4 at 5.6 eV.", "Light of 589 nm lies above the direct gap, so the index there is the real part of a complex one, which we haven't tested and which can change fast with the wavelength. The mean index rises by 0.4664 from 656 to 486 nm, for an Abbe number of 3.0, which doesn't count, since the crystal absorbs at or near those wavelengths.", "Sunlight (AM1.5G) offers 67.8 mA/cm² above the band gap of 0.35 eV, of which a film 500 nm thick on a mirror, with no reflection at its front, absorbs 51.8 by direct transitions. With only the radiative loss of a perfect absorber with that gap, a film's efficiency would be 5.2%.", "Spin–orbit coupling, which is left out, leaves little or no band gap, and may move the onsets too. A solar cell's efficiency could be far from this one.", "The onsets share the error of HSE06's gap. In our tests on 27 semiconductors to which it gave under 1 eV, HSE06 missed the measured gap by 0.2 eV on average.", "The remaining notes are on the crystal's structure and ground state.", "In r²SCAN+rVV10, a gap as narrow as this crystal's is often half the real one, or less.", "Spin–orbit coupling takes the ground state's density of states at the Fermi level from 0.00 to 0.09 per eV per atom."]}, "run_times": {"this_property": ["HSE06 single point with band energies, 2 runs (5 atoms, 100 k-points): 44 s (bands at 2 k-points) and 50 s (bands at 6 k-points) on 16 vCPUs (Intel Xeon).", "r²SCAN+rVV10 single point with independent-particle optics, 2 runs (5 atoms, 242 k-points): 48 s (1 k-point for the optics, 20 empty bands) and 8.5 min (42 empty bands, k·p interpolation between the k-points) on 4 vCPUs (Intel Xeon).", "Together these used 62 vCPU-minutes."]}}